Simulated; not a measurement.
{"formula": "YMnGe3", "space_group": "P6_3/mmc", "property": "orbital make-up of the electronic states", "method": {"name": "r²SCAN, with Löwdin's projections of the states", "program": "our DFT code", "known_error": "In our tests on 61 crystals, our DFT code and VASP agreed within 0.05 eV on a centre and 1 point on a share nine times in ten, but another choice of orbitals often changes a share by 10 to 60% of itself, and typically moves a centre by 0.1 eV, or by 0.3 for an early metal's d and 0.7 for a metal's p."}, "notes": ["Our DFT code projects the states on free atoms' orbitals, made orthogonal by Löwdin's method, and our own script averages over energy, so counts and shares are approximate.", "A shell's centre is the mean energy of the middle 80% of its filled states, over all its element's atoms, and its marks are the means around their 10% and 90% points. Its count includes its share of the bonds, so a formally empty shell has one too.", "Energies are from the Fermi level, and states are counted down to −12 eV, or −17 for Y 4d, Ge 4s and Ge 4p. A shell may have gaps between its marks, so its centre is a mean and needn't be a level. Weight in a distant band can pull a mark far out, and the centre too.", "Densities of states are of both spins, and are converged to about 5%, except beside narrow peaks and in dips. Those at the Fermi level are averaged over about 0.1 eV, so beside a steep edge they take in its tail.", "The rest of the states lies in shells that aren't named, such as most elements' outer s, or in no orbital, as between the atoms. Most metals' empty p shells aren't projected on, so their neighbours' counts and shares take in part of that weight.", "The d shell of Y is wide enough to take in part of the neighbours' states, so its weight in the filled states and at the Fermi level can be too high.", "The remaining notes are on the crystal's structure and ground state.", "r²SCAN can give a metal moments that are too large, or that the real one lacks, and can choose the wrong order."], "values": {"filled_shells": {"Y 4d": {"electrons_per_atom": 2.1, "centre_eV": -3.61, "lower_mark_eV": -9.3, "upper_mark_eV": -0.8}, "Mn 3d": {"electrons_per_atom": 5.8, "centre_eV": -2.95, "lower_mark_eV": -4.8, "upper_mark_eV": -1.0}, "Ge 4s": {"electrons_per_atom": 1.4, "centre_eV": -9.16, "lower_mark_eV": -12.1, "upper_mark_eV": -4.1}, "Ge 4p": {"electrons_per_atom": 2.9, "centre_eV": -3.8, "lower_mark_eV": -8.3, "upper_mark_eV": -1.3}}, "states_at_the_fermi_level_per_eV_per_atom": 0.41, "mean_states_per_eV_per_atom_in_ranges_from_the_fermi_level": {"−1.5 to 0 eV": 0.38, "−0.3 to 0 eV": 0.38, "0 to 0.3 eV": 0.43, "0 to 1.5 eV": 0.59}, "shares_at_the_fermi_level_percent": {"Ge 4p": 34, "Mn 3d": 27, "Y 4d": 21, "Ge 4s": 13, "the rest": 6}, "states_at_the_fermi_level_per_eV_per_atom_of_its_element": {"Y 4d": 0.42, "Mn 3d": 0.54, "Ge 4s": 0.085, "Ge 4p": 0.23}}, "structure": {"cell": {"a": 6.108, "c": 5.788}, "sites": [["Y", "2c", "1/3", "2/3", 0.25], ["Mn", "2a", 0, 0, 0], ["Ge", "6h", 0.8047, 0.6094, 0.25]], "relaxed_in": "r²SCAN", "starting_structure": "a calculated one from the Alexandria database"}, "ground_state": {"method": "r²SCAN", "program": "our DFT code", "energy_above_hull_meV_per_atom": 116, "magnetic_order": "ferromagnetic"}, "notes_on_the_results": {"notes": ["Within 1.5 eV of the Fermi level the density of states, per eV and atom and averaged over about 0.1 eV, is highest (0.89) at +1.20 eV. Within 1.5 eV of the Fermi level it is lowest (0.21) at −0.45 eV."]}, "run_times": {"this_property": ["Our DFT code, r²SCAN single point with density of states (10 atoms, 294 k-points, 2,028-point k-mesh for the density of states, spin-polarised): 35 s on 16 vCPUs (Intel Xeon)."]}}